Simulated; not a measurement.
{"formula": "Ti3Ni2IrGa3", "space_group": "P-62m", "property": "Mössbauer parameters", "of": {"nucleus": "193Ir"}, "method": {"name": "r²SCAN", "program": "dft", "known_error": "These runs use the DFT code's usual PAW data, as the ground state did."}, "notes": ["The hyperfine field rests on the calculated magnetic order, leaves out its orbital and dipolar parts, which can be as large, and isn't given as a value. It has hardly been tested at this nucleus, and may be several times off.", "Spin–orbit coupling is left out, which can move the gradients at and beside Ir. In our tests it moved some heavy elements' by next to nothing, and Bi's in Bi₂Se₃ by over half.", "The gradients are those of the magnetic state, whose order, uneven filling of the orbitals or slight distortion can give a site a gradient or an asymmetry that the structure's symmetry forbids."], "caution": "The crystal's structure or ground state is in some doubt; see the notes after the results.", "structure": {"cell": {"a": 7.049, "c": 2.955}, "sites": [["Ti", "3f", 0.3778, 0, 0], ["Ni", "2d", "1/3", "2/3", 0.5], ["Ir", "1a", 0, 0, 0], ["Ga", "3g", 0.7003, 0, 0.5]], "relaxed_in": "r²SCAN", "starting_structure": "a calculated one from the Open Quantum Materials Database"}, "values": {"sites": {"Ir": {"isomer_shift_mm_per_s": 0.11, "quadrupole_splitting_mm_per_s": 4.59, "Vzz_1e21_V_per_m2": 29.8, "asymmetry": 0, "Vzz_axis": "along c", "contact_hyperfine_field_T": null}}}, "ground_state": {"method": "r²SCAN", "program": "dft", "energy_above_hull_meV_per_atom": 72, "magnetic_order": "ferromagnetic"}, "notes_on_the_results": {"notes": ["The parameters are for atoms at rest. Velocities are for the γ ray of 73 keV. The splitting has the sign of eQVzz, for the ground level's tabulated quadrupole moment Q of +751 mb (Stone, IAEA, INDC(NDS)-0833, 2021).", "At Ir the calculation gives a contact hyperfine field of −6.9 T, counted as positive along the crystal's net spin moment.", "By Löwdin's projections in the DFT code, Ir's d orbitals hold 8.01 electrons, and dxy + dx²−y² − (dxz + dyz)/2 − dz² is +0.11, with z along the axis of Vzz. These counts move charge from anions to cations, so they compare only between sites with like neighbours, and to about 0.03 electron. A positive imbalance makes Vzz more positive, but uneven p orbitals, which aren't counted, often outweigh it.", "The isomer shift is against Ir metal, from the density at the nucleus by a straight line that is fitted to the measured shifts of 7 sites. So few sites make the known error itself unsure, and five of them are complex ions, which we calculated in salts of our own choice.", "The remaining notes are on the crystal's structure and ground state.", "DFT often gives a metal weak moments that the real one lacks, so this one's may not be real."]}, "run_times": {"this_property": ["r²SCAN single point with electric field gradients (9 atoms, 4,032 k-points, spin-polarised): 62 s on 16 vCPUs (Intel Xeon).", "r²SCAN single point with electric field gradients on a coarser k-mesh as a check (9 atoms, 1,701 k-points, spin-polarised): 4.2 min on 4 vCPUs (Intel Xeon).", "r²SCAN single point (9 atoms, 833 k-points, spin-polarised): 3.4 min on 4 vCPUs (Intel Xeon).", "Together these used 47 vCPU-minutes."]}}